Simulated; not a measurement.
{"formula": "Zr4ZnC2S", "space_group": "P-6m2", "property": "relaxed structure and formation energy", "method": {"name": "r²SCAN", "program": "dft", "known_error": "On alloys and other crystals with few anions or none in our tests, it missed measured formation enthalpies by 0.05 eV per atom and volumes by 1.5% on average. Its competing phases and elements may have used any of our builds. Put on one zero, their energies agreed within 0.13 meV per atom in nine of ten, but about one magnetic run in fifty ended in another state."}, "notes": ["A learned potential took the relaxation's first steps, and DFT finished it. No distortion of lower symmetry was looked for, except any that an order of spins or orbitals brings, so the crystal may be unstable against one.", "The hull is built from a list of measured and predicted phases of these elements, in the same method. Most of those were relaxed by a learned potential and then loosely by DFT, which in a few left the potential's cell as it was.", "In our tests the cohesive energies of 22 transition metals missed by 0.4 eV per atom on average, and a compound carries its elements' errors in proportion.", "The states at the Fermi level are averaged over about 0.1 eV.", "A label such as Zr1 counts that element's sites, in the structure's order.", "Our list of phases has no other structure of this formula, so none was compared."], "structure": {"cell": {"a": 3.376, "c": 13.239}, "sites": [["Zr", "2g", 0, 0, 0.3614], ["Zr", "2h", "1/3", "2/3", 0.1728], ["Zn", "1a", 0, 0, 0], ["C", "2i", "2/3", "1/3", 0.2667], ["S", "1d", "1/3", "2/3", 0.5]], "relaxed_in": "r²SCAN", "before_relaxation": {"source": "a calculated one from the Open Quantum Materials Database", "space_group": "P-6m2", "cell": {"a": 3.379, "c": 13.306}, "sites": [["Zr", "2g", 0, 0, 0.362], ["Zr", "2h", "1/3", "2/3", 0.1732], ["Zn", "1a", 0, 0, 0], ["C", "2i", "2/3", "1/3", 0.2662], ["S", "1d", "1/3", "2/3", 0.5]]}}, "values": {"formation_energy_eV_per_atom": -1.065, "energy_above_hull_meV_per_atom": 60, "cohesive_energy_eV_per_atom": 6.37, "band_gap_eV": 0.0, "states_at_fermi_level_per_eV_per_atom": 0.56, "unenhanced_sommerfeld_coefficient_mJ_per_K2_per_mol_of_atoms": 1.31, "density_g_per_cm3": 6.18, "volume_Å3_per_atom": 16.33, "magnetic_order": "none", "dimensions_of_bonding": 3, "is_polar": false, "nearest_neighbours_Å": {"Zr–C": 2.31, "Zr–S": 2.68, "Zr–Zn": 3.01}, "neighbours": {"Zr1": "3 C at 2.32 Å, 3 S at 2.68 Å and 10 Zr (3 at 3.17, 6 at 3.38 and 1 at 3.67 Å) [ZrC₃S₃ octahedron, angles 78 to 94°]", "Zr2": "3 C at 2.31 Å, 3 Zn at 3.01 Å and 9 Zr (3 at 3.17 and 6 at 3.38 Å)", "Zn": "6 Zr at 3.01 Å", "C": "6 Zr (3 at 2.31 and 3 at 2.32 Å)", "S": "6 Zr at 2.68 Å"}, "shortest_distances_of_other_pairs_Å": {"Zn–Zn": 3.38}, "lowest_mixture_of_other_formulas": [{"formula": "Zr2CS", "space_group": "P6_3/mmc", "share_of_atoms": 0.5, "formation_energy_eV_per_atom": -1.552, "structure_is_from": "the Materials Project"}, {"formula": "Zr3Zn3C", "space_group": "Fd-3m", "share_of_atoms": 0.292, "formation_energy_eV_per_atom": -0.565, "structure_is_from": "the Materials Project"}, {"formula": "Zr3C2", "space_group": "Fddd", "share_of_atoms": 0.208, "formation_energy_eV_per_atom": -0.885, "structure_is_from": "OQMD"}], "energy_above_that_mixture_meV_per_atom": 60}, "notes_on_the_results": {"notes": ["Through its 3 C and 3 S, Zr1 shares a face with 1 Zr, edges with 9 Zr, and corners with 9 Zr (Zr–C/S–Zr 137 to 180°). Through its 3 C, Zr2 shares edges with 3 Zr, and corners with 9 Zr (Zr–C–Zr 94 to 180°). That count leaves out Zn.", "The formation energy is relative to ω-Zr (lower in r²SCAN than its usual form), hcp Zn, graphite and orthorhombic S₈.", "No lower state came from starting with parallel spins. The first, coarse run had moments, which died in the relaxation."]}, "run_times": {"relaxation_and_ground_state": ["The learned potential PET-MAD, first guess at the structure, which DFT may not use (8 atoms): 12 s on 4 vCPUs (AMD EPYC).", "r²SCAN single point, 5 runs (8 atoms): from 4 s (363 k-points, light settings) to 17 s (900 k-points) on 4 vCPUs, summing to 45 s.", "r²SCAN relaxation, 2 runs (8 atoms, 363 k-points, spin-polarised, 5 steps): 11 to 12 s each on 16 vCPUs (AMD EPYC).", "r²SCAN single point with band energies (8 atoms, 432 k-points, bands at 144 k-points): 12 s on 4 vCPUs (AMD EPYC).", "Together these used 11 vCPU-minutes."]}}